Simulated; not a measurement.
{"formula": "ZnGa2Se2S2", "space_group": "P1", "property": "band gap", "method": {"name": "HSE06, without phonons or spin–orbit coupling, but for the values that name the coupling", "program": "dft", "known_error": "In our tests on 150 semiconductors to which it gave 1 to 4 eV, HSE06 missed the measured gap by 0.3 eV on average, and was up to about 1 eV too narrow in ionic ones."}, "notes": ["In our tests on 16 gaps under 4 eV, HSE06 with the coupling was 0.2 eV narrower than measured on average, and it can be 1 eV narrower in an ionic crystal."], "values": {"band_gap_eV": 2.89, "gap_type": "direct", "valence_top_at": "Γ", "conduction_bottom_at": "Γ", "least_direct_gap_eV": 2.89, "band_gap_with_spin_orbit_eV": 2.84}, "structure": {"cell": {"a": 5.427, "b": 5.458, "c": 6.532, "alpha": 113.81, "beta": 114.32, "gamma": 90.05}, "sites": [["Zn", "1a", 0, 0, 0], ["Ga", "1a", 0.2604, 0.7597, 0.4988], ["Ga", "1a", 0.4989, 0.518, 0.9976], ["Se", "1a", 0.1065, 0.1421, 0.7287], ["Se", "1a", 0.8692, 0.3859, 0.269], ["S", "1a", 0.3841, 0.8827, 0.2522], ["S", "1a", 0.6221, 0.63, 0.745]], "relaxed_in": "r²SCAN", "starting_structure": "a calculated one from the Open Quantum Materials Database"}, "ground_state": {"method": "r²SCAN", "program": "dft", "energy_above_hull_meV_per_atom": 5, "band_gap_eV": 2.36, "magnetic_order": "none"}, "notes_on_the_results": {"notes": ["The gap with spin–orbit coupling is HSE06's, less the 0.05 eV that the coupling takes from the gap in r²SCAN on this structure."]}, "run_times": {"this_property": ["HSE06 single point with band energies (7 atoms, 72 k-points, bands at 2 k-points): 26 s on 16 vCPUs (AMD EPYC).", "r²SCAN+SOC single point with band energies (7 atoms, 72 k-points, with a search for the band edges over many further k-points): 17 s on 16 vCPUs (AMD EPYC).", "Together these used 11 vCPU-minutes.", "Of these, the runs added for a study of the band edges with spin–orbit coupling (methods run: r²SCAN+SOC) used 4.5 vCPU-minutes.", "A calculation may also rest on runs that weren't added for it."]}}